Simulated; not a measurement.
{"formula": "Ba3In(BO3)3", "space_group": "R-3", "property": "vacancy", "of": {"defect": "B vacancy", "charge": 0}, "method": {"name": "r²SCAN supercell, relaxed in a fixed cell", "program": "dft", "known_error": "In 25 pure metals the vacancy's energy was 0.3 eV from the measured one on average and up to 1.1 eV off, and five vacancies other than O's in compounds with a gap were 0.2 to 1.1 eV too low; no alloy or metallic compound was checked, and of magnetic compounds only two oxides, whose O vacancies were 0.3 and 0.9 eV too high."}, "notes": ["It is in a supercell of 128 atoms that repeats every 12.8 Å.", "In the compound the chemical potential of B is at most its element's, and wherever it is lower, the vacancy costs less by as much.", "Only the neutral defect was calculated, though in a crystal with a gap a charged one may cost less.", "The remaining notes are on the crystal's structure and ground state.", "The gap in r²SCAN is typically 20 to 30% too narrow, by our tests."], "caution": "Some of these results are doubtful; see the notes after them.", "structure": {"cell": {"a": 12.781, "c": 9.401}, "sites": [["Ba", "18f", 0.0388, 0.4701, 0.3055], ["In", "3a", 0, 0, 0], ["In", "3b", 0, 0, 0.5], ["B", "18f", 0.0553, 0.1864, 0.235], ["O", "18f", 0.0114, 0.2579, 0.1866], ["O", "18f", 0.032, 0.8834, 0.1451], ["O", "18f", 0.0496, 0.1621, 0.3799]], "relaxed_in": "r²SCAN", "starting_structure": "a calculated one from the Materials Project"}, "values": {"formation_energy_with_its_atom_put_in_its_element_eV": 9.18, "the_same_with_no_atom_moved_eV": 10.67, "element_as": "α-rhombohedral B (space group R-3m)", "change_of_net_moment_muB": 1.0}, "ground_state": {"method": "r²SCAN", "program": "dft", "energy_above_hull_meV_per_atom": 0, "magnetic_order": "none"}, "notes_on_the_results": {"notes": ["Relaxing moves the nearest atoms: 3 O by between 0.53 Å inwards and 0.24 Å outwards. The distances that shorten by 0.4 Å or more, to under 3.6 Å, are 1 O–O from 2.41 to 1.37 Å and 1 In–O from 3.67 to 3.02 Å.", "The crystal's gap in r²SCAN is 4.36 eV, and the vacancy leaves 2.0 electrons in it, about 0.4 eV above the valence band, and 1.0 empty states in it, about 1.8 eV above the valence band. Further filled levels lie up to about 0.2 eV above the valence band.", "Many real oxides, nitrides and halides trap a hole on one or two anions beside a cation's vacancy, and a functional without exact exchange tends to spread it. So such a vacancy's empty levels may lie much deeper in the gap, and nothing here shows that it is a shallow acceptor.", "A learned potential (PET-OMat) gave DFT its first guess. It also pushed the atoms around this vacancy to look for other minima, and the lowest that it reached in that way led DFT to a higher form. DFT also started from the undistorted crystal, and that gave the form that counts. Six further starting structures for DFT had a new bond between two of the vacancy's anions, or one anion moved into the empty site. Those gave no clearly lower form. Also relaxed: the same site from a pushed guess, 0.03 eV higher (its largest move is O's 0.93 Å, its shortest new contact is O–O at 1.39 Å and its highest filled level lies about 0.6 eV above the valence band); the same site from a starting structure with bonded anions, 0.30 eV higher (its largest move is O's 0.75 Å, its shortest new contact is O–O at 1.45 Å and its highest filled level lies about 0.5 eV above the valence band)."]}, "run_times": {"this_property": ["The learned potential PET-OMat, relaxations of a supercell with a vacancy (127 atoms, 1 defect position): 2.9 min on 16 vCPUs (AMD EPYC).", "r²SCAN relaxation in a fixed cell, 17 runs (4 k-points): from 37 s (128 atoms, 6 steps) to 2.2 min (127 atoms, spin-polarised, 9 steps) on 16 vCPUs (AMD EPYC), summing to 23 min.", "r²SCAN single point, 21 runs: from 8 s (32 atoms, 4×4×4 k-mesh) to 3.2 min (127 atoms, 16 k-points, spin-polarised) on 16 vCPUs (AMD EPYC), summing to 21 min.", "r²SCAN single point (32 atoms, 16 k-points): 13 s on 4 vCPUs (AMD EPYC).", "Together these used 12 vCPU-hours.", "Its runs, timed or not, include those on the perfect crystal, but not any shared ones behind its element's energy."]}}